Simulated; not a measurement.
{"formula": "Na2CuP", "space_group": "Cmcm", "property": "Seebeck coefficient against doping and temperature", "of": {"carriers": "holes"}, "method": {"name": "Boltzmann equation at a constant relaxation time, on r²SCAN's bands with spin–orbit coupling", "program": "The DFT code and BoltzTraP2 26.3.1", "known_error": "In our tests on 18 doped crystals with gaps under 1 eV in r²SCAN, it missed 76 measured coefficients by 24 μV/K in the median, and nine in ten by under 100."}, "notes": ["BoltzTraP2 interpolated the bands from 399 k-points that symmetry leaves distinct, and misses further points near the edges by about 1 meV.", "Each mass is that of one parabolic band with as many holes and the same conductivity or Seebeck coefficient. Those are of the holes alone, and count the undoped crystal's own among them.", "The values without an axis are for grains of all orientations side by side.", "While one sign of carrier conducts, the coefficient depends on how the relaxation time changes with energy, and not on its length. The second set of values has scattering in proportion to the density of states, which in doped crystals missed measurements by more, nearly always falling short, and sometimes had the wrong sign.", "The highest power factor is sought among the dopings of 10¹⁷ to 10²¹ per cm³ that give the coefficient the carriers' own sign, and leave the Fermi level within 0.5 eV of the gap.", "Doping only moves the Fermi level in the static crystal's bands, which is crude at 10²¹ per cm³. Phonon drag and polarons are left out, and whether the crystal can be so doped or so heated isn't calculated."], "caution": "Some of these results are doubtful; see the notes after them.", "structure": {"cell": {"a": 8.632, "b": 6.928, "c": 5.186}, "sites": [["Na", "8g", 0.1728, 0.3573, 0.25], ["Cu", "4a", 0, 0, 0], ["P", "4c", 0, 0.7398, 0.25]], "relaxed_in": "r²SCAN", "starting_structure": "a measured one from the Crystallography Open Database"}, "values": {"net_doping_per_cm3": [1e+18, 1e+19, 1e+20, 1e+21], "seebeck_coefficient_microvolt_per_K": {"300 K": [544, 354, 204, 65], "600 K": [678, 482, 290, 114], "900 K": [142, 516, 335, 148]}, "seebeck_coefficient_with_scattering_by_density_of_states_microvolt_per_K": {"300 K": [409, 218, 77, 45], "600 K": [548, 362, 186, 76], "900 K": [-358, 362, 254, 101]}, "seebeck_coefficient_by_axis_microvolt_per_K": {"a": {"300 K": [470, 278, 123, 57], "600 K": [610, 414, 232, 108], "900 K": [192, 482, 304, 145]}, "b": {"300 K": [521, 330, 176, 62], "600 K": [656, 460, 271, 112], "900 K": [156, 510, 330, 155]}, "c": {"300 K": [589, 398, 234, 66], "600 K": [696, 500, 304, 115], "900 K": [133, 522, 341, 147]}}, "conductivity_over_relaxation_time_1e18_per_ohm_m_s": {"300 K": [0.036, 0.35, 3.5, 31], "600 K": [0.033, 0.33, 3.2, 29], "900 K": [0.064, 0.29, 2.9, 26]}, "conductivity_over_relaxation_time_by_axis_1e18_per_ohm_m_s": {"a": {"300 K": [0.03, 0.28, 2.0, 7.5], "600 K": [0.014, 0.14, 1.2, 7.6], "900 K": [0.02, 0.1, 0.94, 7.1]}, "b": {"300 K": [0.019, 0.18, 1.7, 11], "600 K": [0.014, 0.14, 1.3, 10], "900 K": [0.024, 0.12, 1.1, 9.6]}, "c": {"300 K": [0.058, 0.59, 6.9, 75], "600 K": [0.07, 0.7, 7.1, 68], "900 K": [0.15, 0.67, 6.5, 60]}}, "undoped_seebeck_coefficient_microvolt_per_K": {"600 K": -358, "900 K": -267}, "undoped_seebeck_coefficient_with_scattering_by_density_of_states_microvolt_per_K": {"600 K": -670, "900 K": -462}, "undoped_seebeck_coefficient_by_axis_microvolt_per_K": {"a": {"600 K": -186, "900 K": -215}, "b": {"600 K": -284, "900 K": -262}, "c": {"600 K": -392, "900 K": -274}}, "undoped_conductivity_over_relaxation_time_1e18_per_ohm_m_s": {"600 K": 0.0024, "900 K": 0.072}, "undoped_conductivity_over_relaxation_time_by_axis_1e18_per_ohm_m_s": {"a": {"600 K": 0.00075, "900 K": 0.021}, "b": {"600 K": 0.00086, "900 K": 0.027}, "c": {"600 K": 0.0056, "900 K": 0.17}}, "undoped_carriers_of_each_sign_per_cm3": {"600 K": 1.9e+16, "900 K": 6.3e+17}, "fermi_level_below_the_valence_band_top_eV": {"300 K": [-0.08, -0.02, 0.06, 0.19], "600 K": [-0.25, -0.13, 0.0, 0.17], "900 K": [-0.42, -0.26, -0.08, 0.14]}, "conductivity_mass_in_electron_masses": {"300 K": [0.79, 0.8, 0.8, 0.91], "600 K": [0.86, 0.86, 0.88, 0.98], "900 K": [0.97, 0.97, 0.98, 1.1]}, "seebeck_mass_in_electron_masses": {"300 K": [1.5, 1.6, 2.1, 2.2], "600 K": [2.1, 2.1, 2.2, 2.1], "900 K": [2.1, 2.1, 2.1, 2.0]}, "highest_power_factor_over_relaxation_time_1e10_W_per_m_K2_s": {"300 K": 20, "600 K": 41, "900 K": 57}, "doping_at_that_power_factor_per_cm3": {"300 K": 3e+20, "600 K": 5e+20, "900 K": 7e+20}, "seebeck_coefficient_at_that_power_factor_microvolt_per_K": {"300 K": 134, "600 K": 161, "900 K": 174}, "gap_of_these_bands_eV": 0.82}, "ground_state": {"method": "r²SCAN", "program": "dft", "energy_above_hull_meV_per_atom": 0, "magnetic_order": "none"}, "notes_on_the_results": {"notes": ["The undoped crystal's own electrons and holes change the coefficient by 10 μV/K or more up to 10¹⁹ per cm³ at 900 K, and the second set's often at heavier doping and lower temperature too. Those values hang on the gap, and on giving electrons and holes the same relaxation time. r²SCAN usually makes a gap too narrow. HSE06 gives these bands a gap of 1.31 eV.", "The bands have a gap of 0.82 eV, against a gap of 0.82 eV without spin–orbit coupling.", "Within 0.3 eV of their top, the valence bands have maxima at the zone-boundary point k = (1, 0, 0) (one valley), at a point near k = (0.04, 0.57, 0) (2 valleys, 0.08 eV lower) and at a point near k = (0, 0.75, 0) (2 valleys, 0.16 eV lower). Here k is in the reciprocal axes of the conventional cell. Valleys with a barrier of under 15 meV between them count as one.", "The undoped values hang on the gap, and the coefficient above all on the assumption that electrons and holes have the same relaxation time. At 600 K they hold only for a perfect crystal, since a real one's defects can outnumber so few carriers. At 300 K the gap is too wide for the sums to give them.", "The remaining notes are on the crystal's structure and ground state.", "At its size, the gap in r²SCAN is typically 20 to 40% too narrow, by our tests, and can be under half the real one."]}, "run_times": {"this_property": ["r²SCAN+SOC single point with band energies, 4 runs (8 atoms, 144 k-points): from 9 s (bands at 48 k-points) to 18 s (bands at 177 k-points) on 16 vCPUs (AMD EPYC), summing to 56 s.", "BoltzTraP2, band interpolation and Boltzmann transport (8 atoms, 7 bands, 399 irreducible k-points): 14 s on 4 vCPUs (Intel Xeon).", "BoltzTraP2, band interpolation and search for valleys (8 atoms, 7 bands, 399 irreducible k-points): 12 s on 4 vCPUs (Intel Xeon).", "Together these used 17 vCPU-minutes."]}}